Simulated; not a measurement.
{"formula": "BaYInBr6", "space_group": "P-31c", "property": "orbital make-up of the electronic states", "method": {"name": "r²SCAN+rVV10, with Löwdin's projections of the states", "program": "our DFT code", "known_error": "In our tests on 61 crystals, our DFT code and VASP agreed within 0.05 eV on a centre and 1 point on a share nine times in ten, but another choice of orbitals often changes a share by 10 to 60% of itself, and typically moves a centre by 0.1 eV, or by 0.3 for an early metal's d and 0.7 for a metal's p."}, "notes": ["Our DFT code projects the states on free atoms' orbitals, made orthogonal by Löwdin's method, and our own script averages over energy, so counts and shares are approximate.", "A shell's centre is the mean energy of the middle 80% of its filled states, over all its element's atoms, and its marks are the means around their 10% and 90% points. Its count includes its share of the bonds, so a formally empty shell has one too.", "Energies are from the valence-band top, and states are counted down to −17 eV. A shell may have gaps between its marks, so its centre is a mean and needn't be a level. Weight in a distant band can pull a mark far out, and the centre too.", "The shares of the highest filled and the lowest empty state are means over any states that are degenerate with them. Those within 0.3 eV can differ, since a flatter band nearby can outweigh that state.", "The rest of the states lies in shells that aren't named, such as most elements' outer s, or in no orbital, as between the atoms. Most metals' empty p shells aren't projected on, so their neighbours' counts and shares take in part of that weight.", "The empty d shell of Ba is projected on for the shares, and not for the counts.", "The d shells of Ba and Y are wide enough to take in part of the neighbours' states, so their weight in the filled states can be too high.", "These states are calculated without spin–orbit coupling, which would split Ba 5p, Br 4p and In 5p.", "The remaining notes are on the crystal's structure and ground state.", "The gap of a halide in r²SCAN+rVV10 is typically 25 to 35% too narrow, by our tests."], "values": {"filled_shells": {"Ba 5p": {"electrons_per_atom": 6.0, "centre_eV": -12.38, "lower_mark_eV": -13.0, "upper_mark_eV": -12.3}, "Y 4d": {"electrons_per_atom": 1.7, "centre_eV": null, "lower_mark_eV": null, "upper_mark_eV": -1.9}, "In 5s": {"electrons_per_atom": 2.0, "centre_eV": -2.27, "lower_mark_eV": -4.4, "upper_mark_eV": -0.3}, "In 5p": {"electrons_per_atom": 0.8, "centre_eV": null, "lower_mark_eV": null, "upper_mark_eV": -2.0}, "Br 4p": {"electrons_per_atom": 5.5, "centre_eV": -2.38, "lower_mark_eV": -3.4, "upper_mark_eV": -1.5}}, "shares_within_0.3_eV_of_the_valence_band_top_percent": {"Br 4p": 51, "In 5s": 45, "Y 4d": 1, "Ba 5d": 1, "the rest": 3}, "shares_within_0.3_eV_of_the_conduction_band_bottom_percent": {"Y 4d": 57, "In 5p": 24, "Ba 5d": 8, "Br 4p": 5, "the rest": 6}, "shares_of_the_highest_filled_state_percent": {"Br 4p": 54, "In 5s": 44, "the rest": 2}, "shares_of_the_lowest_empty_state_percent": {"Y 4d": 57, "In 5p": 30, "Ba 5d": 6, "Br 4p": 3, "the rest": 4}}, "structure": {"cell": {"a": 7.892, "c": 12.768}, "sites": [["Ba", "2c", "1/3", "2/3", 0.25], ["Y", "2d", "2/3", "1/3", 0.25], ["In", "2b", 0, 0, 0], ["Br", "12i", 0.04, 0.3793, 0.6244]], "relaxed_in": "r²SCAN+rVV10", "starting_structure": "a calculated one from the Alexandria database"}, "ground_state": {"method": "r²SCAN+rVV10", "program": "our DFT code", "energy_above_hull_meV_per_atom": 73, "magnetic_order": "none"}, "notes_on_the_results": {"notes": ["Part of Y 4d lies far down, among the s bands, which pull its lower mark down to −13.9 eV, and can pull its centre too, which comes out at −3.86 eV, so neither is given as a value.", "Part of In 5p lies far down, among the s bands, which pull its lower mark down to −14.6 eV, and can pull its centre too, which comes out at −4.83 eV, so neither is given as a value.", "The highest energy at which Ba 5p holds most of the states is −12.32 eV, and the next band begins 7.80 eV above that."]}, "run_times": {"this_property": ["Our DFT code, r²SCAN+rVV10 single point with density of states, 2 runs (18 atoms, 48 k-points, 320-point k-mesh for the density of states): 34 to 60 s each on 16 vCPUs (Intel Xeon).", "Of these, the runs added for the analysis of the shells (methods run: r²SCAN+rVV10) used 16 vCPU-minutes.", "Of these, the runs added for the analysis of the band edges (methods run: r²SCAN+rVV10) used 9.1 vCPU-minutes.", "A calculation may also rest on runs that weren't added for it."]}}